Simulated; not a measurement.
{"formula": "Zn2Mn(PO4)2", "space_group": "P-1", "property": "band gap and magnetic moments under pressure", "method": {"name": "r²SCAN+U (U = 1.7 eV on Mn), from cells of slightly less and more volume with the shape and atoms relaxed, at 0 K", "program": "dft", "known_error": "In our tests of r²SCAN on nine mostly stiff crystals without moments, the gap's dE/d ln V was on average 1.0 eV from the measured one and its dE/dP 7 meV per GPa, though a soft crystal's error per GPa can be many times that, and those tests say nothing of a magnet's slopes."}, "notes": ["The remaining notes are on the crystal's structure and ground state.", "In our tests on oxides of divalent Mn or Ni, the gap in r²SCAN with a U was mostly too narrow, by up to 1.8 eV.", "r²SCAN+U can choose the wrong magnetic order, or give one to a crystal that really has none."], "caution": "Some of these results are doubtful; see the notes after them.", "values": {"gap_slope_with_pressure_meV_per_GPa": 10.7, "gap_slope_with_log_volume_eV": -0.91, "least_direct_gap_slope_with_log_volume_eV": -0.78, "log_moment_slope_with_log_volume": 0.0, "hydrostatic_bulk_modulus_GPa": 85.4}, "structure": {"cell": {"a": 5.065, "b": 5.165, "c": 6.468, "alpha": 74.22, "beta": 86.49, "gamma": 65.99}, "sites": [["Zn", "2i", 0.2901, 0.2442, 0.3104], ["Mn", "1a", 0, 0, 0], ["P", "2i", 0.349, 0.3757, 0.7754], ["O", "2i", 0.1257, 0.6888, 0.6789], ["O", "2i", 0.2474, 0.2355, 0.9898], ["O", "2i", 0.3541, 0.6176, 0.1879], ["O", "2i", 0.3884, 0.1721, 0.6278]], "relaxed_in": "r²SCAN+U (U = 1.7 eV on Mn)", "starting_structure": "a calculated one from the Open Quantum Materials Database"}, "ground_state": {"method": "r²SCAN+U", "program": "dft", "energy_above_hull_meV_per_atom": 20, "band_gap_eV": 3.18, "magnetic_order": "ferromagnetic", "kind_of_order_is_decided_in_this_method": false}, "notes_on_the_results": {"notes": ["With 2% less and more volume (steps of 0.02 in ln V), and the shape and atoms relaxed, in the same magnetic order, the pressure changes by +1.76 and −1.65 GPa, which is a bulk modulus of 85.4 GPa. Each 1% of volume changes a by 0.22%, b by 0.40% and c by 0.32%, and the angles too.", "The r²SCAN+U gap changes by +18 meV when squeezed and by −18 meV when stretched, so dE/d ln V is −0.91 eV and dE/dP is 10.7 meV per GPa.", "The least direct gap changes by +17 meV when squeezed and by −15 meV when stretched, so its dE/d ln V is −0.78 eV and its dE/dP is 9.2 meV per GPa.", "The integral of the spin density's size, which is 0.39 μB per atom, changes by −0.01% when squeezed and by +0.01% when stretched, so d ln m/d ln V is 0.00. The net moment doesn't change.", "A slope of under 1 eV in the volume is within the method's error, so even its sign is unsure.", "The remaining notes are on the crystal's structure and ground state.", "The crystal lies 20 meV per atom above another structure of this formula, one built by analogy with a form of Mg₂MnP₂O₈, in space group P2_1/c.", "The magnetic order is undecided, since the lowest states are too close to rank with confidence.", "The gap depends on the order: in r²SCAN+U and on the same k-points, another state, with opposed spins and no net moment, has a gap that is 0.08 eV wider."]}, "run_times": {"this_property": ["r²SCAN+U relaxation in a fixed cell, 11 runs (13 atoms, 280 k-points, spin-polarised): from 24 s (2 steps) to 51 s (5 steps) on 16 vCPUs (AMD EPYC), summing to 6.8 min.", "r²SCAN+U single point with band energies, 3 runs (13 atoms, 280 k-points, spin-polarised): from 20 s to 25 s (both of those: bands at 116 k-points) on 16 vCPUs (AMD EPYC), summing to 66 s.", "Together these used 2.1 vCPU-hours."]}}